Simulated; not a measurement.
{"formula": "KCuF3", "space_group": "I4/mcm", "property": "the optical frequencies, with the atoms that move in each", "method": {"name": "lattice dynamics at Γ, starting from the crystal as relaxed in vdW-DF3-opt2", "program": "VASP 6.6.1", "run_in": "vdW-DF3-opt2", "as_run": ["VASP calculated the vibrations at Γ from displacements in vdW-DF3-opt2, for the relaxed crystal, in its magnetic order."], "in_general": "The harmonic frequencies at the zone centre of the primitive cell are calculated in the ground state's own method and magnetic order, for a metal or an insulator. They leave out the longitudinal shift, anharmonicity and the rest of the zone, so they can't show that a crystal is stable. Against 15 or more crystals' measurements, r²SCAN's and HSE06's highest frequency was typically 2 or 3% off, more if soft. Our DFT code gives the force constants, or VASP the forces on displaced atoms, from which our own scripts take them. The scripts impose the crystal's symmetry and the acoustic sum rule, and find the modes."}, "notes": ["VASP calculated the vibrations at Γ from displacements in vdW-DF3-opt2, for the relaxed crystal, in its magnetic order."], "structure": {"cell": {"a": 5.801, "c": 7.883}, "sites": [["K", "4a", 0, 0, 0.25], ["Cu", "4d", 0, 0.5, 0], ["F", "4b", 0, 0.5, 0.25], ["F", "8h", 0.2345, 0.7345, 0]], "relaxed_in": "vdW-DF3-opt2", "starting_structure": "a measured one from the Crystallography Open Database"}, "values": {"lowest_optical_vibration_at_Γ_in_cm⁻¹": 58, "highest_vibration_at_Γ_without_the_longitudinal_shift_in_cm⁻¹": 469}, "notes_on_the_results": {"notes": ["Optical vibrations at Γ in cm⁻¹, each with the element that has the largest share of its kinetic energy: 58 (×2, 99% F), 73 (100% F), 128 (×2, 74% K), 128 (×2, 99% K), 129 (75% K), 136 (100% K), 170 (×2, 87% F), 176 (94% F), 200 (×2, 69% Cu), 218 (100% F), 230 (72% F), 232 (×2, 59% F), 237 (×2, 100% F), 252 (100% F), 268 (100% F), 274 (94% Cu), 444 (100% F), 457 (×2, 74% F), 469 (83% F). In a polar crystal these are the transverse frequencies.", "Each element's frequency in cm⁻¹, if one of its atoms moved in every primitive cell, all in step, with the other atoms held, as a root mean square over sites and directions: K 122, Cu 240 and F 259. The root mean square of all the frequencies at Γ, with the three acoustic ones as zero, is 234 cm⁻¹."]}, "run_times": {"this_calculation": ["VASP, vdW-DF3-opt2 forces in one displaced cell for Γ phonons, 32 runs (20 atoms, spin-polarised): from 6.6 min (150 k-points) to 2.1 h (576 k-points) on 16 vCPUs, summing to 15 h."]}}